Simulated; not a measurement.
{"series": "Core levels of the products of the adsorption of SiH2(NHtBu)2 on bare oxides", "what_changes": "the oxide", "about": "These values are gathered from the members' own records, and the series may have further members that aren't given here. A pair of members is compared in the methods that have both. The methods disagree on it if two put it in opposite orders, each by more than any stated margin, and it's otherwise too close to tell if one is within that margin. Signs are counted likewise. A percentage is null where the mean size is within the margin. Agreement between methods doesn't show that they're right.", "quantities": [{"quantity": "Si 2p3/2 binding energy from the clean face's vacuum level, in eV", "methods_and_checks": ["Plane-wave PAW DFT in VASP 6.6.1, as the difference of total energies with and without a core hole, corrected on a surface for the hole's periodic images. Each functional takes the same structure, which r²SCAN+rVV10 in our DFT code relaxed, mostly from a learned potential's proposal. Each element's binding energies are tied to one measured line, so the functionals' agreement on their size shows little, and it's their changes between members that test them. The runs have a frozen core, and on our test molecules r²SCAN's 2p shifts of Al, Si, P and S were on average 6 to 7% larger than all-electron PySCF's, by up to 0.6 eV, and some metals' were off by as large a share or more. A small shift whose initial- and final-state parts nearly cancel can be off by a larger one. A member with unlike atoms of an element gives the sort that its note names. Unless the quantity names an element, that atom can be of another element from one member to the next, as the one that binds comes first. Outside metals each face has its own zero, its vacuum level, so a change of binding energy between faces includes that of their potentials, and spectra wouldn't show it as it stands. Members can differ in their site and coverage, and their own records have the known errors."], "members": [{"member": "bare Cu₂O(111)", "note": "2p3/2 of Si in C8H21N2Si, bonded to H and 2 N, and to O of the surface; its own record has a doubt; its sort is unchecked against measurements", "r²SCAN": 106.98, "HSE06": 107.09, "PBEsol": 106.8}, {"member": "bare monoclinic HfO₂(-111)", "note": "2p3/2 of Si in C4H12NSi, bonded to 2 H and N, and to O of the surface; its sort is unchecked against measurements", "r²SCAN": 107.15, "HSE06": 107.21, "PBEsol": 107.04}], "agreement": {"margin": 0.1, "all methods": {"on_each_member's_sign": {"agree": 2, "disagree": 0}, "on_each_pair's_order": {"agree": 1, "disagree": 0}}, "HSE06 against r²SCAN": {"on_each_member's_sign": {"agree": 2, "disagree": 0}, "on_each_pair's_order": {"agree": 1, "disagree": 0}, "mean_difference": 0.085, "mean_absolute_difference_as_percent_of_the_mean_size": 0.1, "mean_absolute_difference_in_changes_between_members_as_percent_of_their_mean_size": 29.4}, "PBEsol against r²SCAN": {"on_each_member's_sign": {"agree": 2, "disagree": 0}, "on_each_pair's_order": {"agree": 1, "disagree": 0}, "mean_difference": -0.145, "mean_absolute_difference_as_percent_of_the_mean_size": 0.1, "mean_absolute_difference_in_changes_between_members_as_percent_of_their_mean_size": 41.2}}}, {"quantity": "shift from free SiH2(NHtBu)2's Si bonded to 2 H and 2 N, in eV", "methods_and_checks": ["Plane-wave PAW DFT in VASP 6.6.1, as the difference of total energies with and without a core hole, corrected on a surface for the hole's periodic images. Each functional takes the same structure, which r²SCAN+rVV10 in our DFT code relaxed, mostly from a learned potential's proposal. Each element's binding energies are tied to one measured line, so the functionals' agreement on their size shows little, and it's their changes between members that test them. The runs have a frozen core, and on our test molecules r²SCAN's 2p shifts of Al, Si, P and S were on average 6 to 7% larger than all-electron PySCF's, by up to 0.6 eV, and some metals' were off by as large a share or more. A small shift whose initial- and final-state parts nearly cancel can be off by a larger one. A member with unlike atoms of an element gives the sort that its note names. Unless the quantity names an element, that atom can be of another element from one member to the next, as the one that binds comes first. Outside metals each face has its own zero, its vacuum level, so a change of binding energy between faces includes that of their potentials, and spectra wouldn't show it as it stands. Members can differ in their site and coverage, and their own records have the known errors."], "members": [{"member": "bare Cu₂O(111)", "note": "2p3/2 of Si in C8H21N2Si, bonded to H and 2 N, and to O of the surface; counted from free SiH2(NHtBu)2's Si bonded to 2 H and 2 N; its own record has a doubt; its sort is unchecked against measurements", "r²SCAN": 0.71, "HSE06": 0.78, "PBEsol": 0.59}, {"member": "bare monoclinic HfO₂(-111)", "note": "2p3/2 of Si in C4H12NSi, bonded to 2 H and N, and to O of the surface; counted from free SiH2(NHtBu)2's Si bonded to 2 H and 2 N; its sort is unchecked against measurements", "r²SCAN": 0.88, "HSE06": 0.91, "PBEsol": 0.83}], "agreement": {"margin": 0.1, "all methods": {"on_each_member's_sign": {"agree": 2, "disagree": 0}, "on_each_pair's_order": {"agree": 1, "disagree": 0}}, "HSE06 against r²SCAN": {"on_each_member's_sign": {"agree": 2, "disagree": 0}, "on_each_pair's_order": {"agree": 1, "disagree": 0}, "mean_difference": 0.05, "mean_absolute_difference_as_percent_of_the_mean_size": 6.3, "mean_absolute_difference_in_changes_between_members_as_percent_of_their_mean_size": 23.5}, "PBEsol against r²SCAN": {"on_each_member's_sign": {"agree": 2, "disagree": 0}, "on_each_pair's_order": {"agree": 1, "disagree": 0}, "mean_difference": -0.085, "mean_absolute_difference_as_percent_of_the_mean_size": 10.7, "mean_absolute_difference_in_changes_between_members_as_percent_of_their_mean_size": 41.2}}}, {"quantity": "N 1s binding energy from the clean face's vacuum level, in eV", "methods_and_checks": ["Plane-wave PAW DFT in VASP 6.6.1, as the difference of total energies with and without a core hole, corrected on a surface for the hole's periodic images. Each functional takes the same structure, which r²SCAN+rVV10 in our DFT code relaxed, mostly from a learned potential's proposal. Each element's binding energies are tied to one measured line, so the functionals' agreement on their size shows little, and it's their changes between members that test them. The runs have a frozen core, and on our test molecules r²SCAN's 2p shifts of Al, Si, P and S were on average 6 to 7% larger than all-electron PySCF's, by up to 0.6 eV, and some metals' were off by as large a share or more. A small shift whose initial- and final-state parts nearly cancel can be off by a larger one. A member with unlike atoms of an element gives the sort that its note names. Unless the quantity names an element, that atom can be of another element from one member to the next, as the one that binds comes first. Outside metals each face has its own zero, its vacuum level, so a change of binding energy between faces includes that of their potentials, and spectra wouldn't show it as it stands. Members can differ in their site and coverage, and their own records have the known errors."], "members": [{"member": "bare Cu₂O(111)", "note": "1s of N in C8H21N2Si, bonded to H, C and Si, and to Cu of the surface; its own record has a doubt; its sort is unchecked against measurements", "r²SCAN": 404.54, "HSE06": 404.66, "PBEsol": 404.59}, {"member": "bare monoclinic HfO₂(-111)", "note": "1s of N in C4H10N, bonded to H and C, and to Hf of the surface; its sort is unchecked against measurements", "r²SCAN": 402.14, "HSE06": 402.14, "PBEsol": 402.28}], "agreement": {"margin": 0.1, "all methods": {"on_each_member's_sign": {"agree": 2, "disagree": 0}, "on_each_pair's_order": {"agree": 1, "disagree": 0}}, "HSE06 against r²SCAN": {"on_each_member's_sign": {"agree": 2, "disagree": 0}, "on_each_pair's_order": {"agree": 1, "disagree": 0}, "mean_difference": 0.06, "mean_absolute_difference_as_percent_of_the_mean_size": 0.0, "mean_absolute_difference_in_changes_between_members_as_percent_of_their_mean_size": 5.0}, "PBEsol against r²SCAN": {"on_each_member's_sign": {"agree": 2, "disagree": 0}, "on_each_pair's_order": {"agree": 1, "disagree": 0}, "mean_difference": 0.095, "mean_absolute_difference_as_percent_of_the_mean_size": 0.0, "mean_absolute_difference_in_changes_between_members_as_percent_of_their_mean_size": 3.8}}}, {"quantity": "shift from free SiH2(NHtBu)2's N bonded to H, C and Si, in eV", "methods_and_checks": ["Plane-wave PAW DFT in VASP 6.6.1, as the difference of total energies with and without a core hole, corrected on a surface for the hole's periodic images. Each functional takes the same structure, which r²SCAN+rVV10 in our DFT code relaxed, mostly from a learned potential's proposal. Each element's binding energies are tied to one measured line, so the functionals' agreement on their size shows little, and it's their changes between members that test them. The runs have a frozen core, and on our test molecules r²SCAN's 2p shifts of Al, Si, P and S were on average 6 to 7% larger than all-electron PySCF's, by up to 0.6 eV, and some metals' were off by as large a share or more. A small shift whose initial- and final-state parts nearly cancel can be off by a larger one. A member with unlike atoms of an element gives the sort that its note names. Unless the quantity names an element, that atom can be of another element from one member to the next, as the one that binds comes first. Outside metals each face has its own zero, its vacuum level, so a change of binding energy between faces includes that of their potentials, and spectra wouldn't show it as it stands. Members can differ in their site and coverage, and their own records have the known errors."], "members": [{"member": "bare Cu₂O(111)", "note": "1s of N in C8H21N2Si, bonded to H, C and Si, and to Cu of the surface; counted from free SiH2(NHtBu)2's N bonded to H, C and Si; its own record has a doubt; its sort is unchecked against measurements", "r²SCAN": 0.98, "HSE06": 1.1, "PBEsol": 0.93}, {"member": "bare monoclinic HfO₂(-111)", "note": "1s of N in C4H10N, bonded to H and C, and to Hf of the surface; counted from free SiH2(NHtBu)2's N bonded to H, C and Si; its sort is unchecked against measurements", "r²SCAN": -1.42, "HSE06": -1.42, "PBEsol": -1.38}], "agreement": {"margin": 0.1, "all methods": {"on_each_member's_sign": {"agree": 2, "disagree": 0}, "on_each_pair's_order": {"agree": 1, "disagree": 0}}, "HSE06 against r²SCAN": {"on_each_member's_sign": {"agree": 2, "disagree": 0}, "on_each_pair's_order": {"agree": 1, "disagree": 0}, "mean_difference": 0.06, "mean_absolute_difference_as_percent_of_the_mean_size": 5.0, "mean_absolute_difference_in_changes_between_members_as_percent_of_their_mean_size": 5.0}, "PBEsol against r²SCAN": {"on_each_member's_sign": {"agree": 2, "disagree": 0}, "on_each_pair's_order": {"agree": 1, "disagree": 0}, "mean_difference": -0.005, "mean_absolute_difference_as_percent_of_the_mean_size": 3.7, "mean_absolute_difference_in_changes_between_members_as_percent_of_their_mean_size": 3.7}}}, {"quantity": "C 1s binding energy from the clean face's vacuum level, in eV", "methods_and_checks": ["Plane-wave PAW DFT in VASP 6.6.1, as the difference of total energies with and without a core hole, corrected on a surface for the hole's periodic images. Each functional takes the same structure, which r²SCAN+rVV10 in our DFT code relaxed, mostly from a learned potential's proposal. Each element's binding energies are tied to one measured line, so the functionals' agreement on their size shows little, and it's their changes between members that test them. The runs have a frozen core, and on our test molecules r²SCAN's 2p shifts of Al, Si, P and S were on average 6 to 7% larger than all-electron PySCF's, by up to 0.6 eV, and some metals' were off by as large a share or more. A small shift whose initial- and final-state parts nearly cancel can be off by a larger one. A member with unlike atoms of an element gives the sort that its note names. Unless the quantity names an element, that atom can be of another element from one member to the next, as the one that binds comes first. Outside metals each face has its own zero, its vacuum level, so a change of binding energy between faces includes that of their potentials, and spectra wouldn't show it as it stands. Members can differ in their site and coverage, and their own records have the known errors."], "members": [{"member": "bare Cu₂O(111)", "note": "1s of C in C8H21N2Si, bonded to 3 H and C, and to Cu of the surface; its own record has a doubt; its sort is unchecked against measurements", "r²SCAN": 290.06, "HSE06": 290.24, "PBEsol": 290.0}, {"member": "bare monoclinic HfO₂(-111)", "note": "1s of C in C4H10N, bonded to N and 3 C; its sort is unchecked against measurements", "r²SCAN": 290.88, "HSE06": 290.95, "PBEsol": 290.99}]}, {"quantity": "shift from free SiH2(NHtBu)2's C bonded to 3 H and C, in eV", "methods_and_checks": ["Plane-wave PAW DFT in VASP 6.6.1, as the difference of total energies with and without a core hole, corrected on a surface for the hole's periodic images. Each functional takes the same structure, which r²SCAN+rVV10 in our DFT code relaxed, mostly from a learned potential's proposal. Each element's binding energies are tied to one measured line, so the functionals' agreement on their size shows little, and it's their changes between members that test them. The runs have a frozen core, and on our test molecules r²SCAN's 2p shifts of Al, Si, P and S were on average 6 to 7% larger than all-electron PySCF's, by up to 0.6 eV, and some metals' were off by as large a share or more. A small shift whose initial- and final-state parts nearly cancel can be off by a larger one. A member with unlike atoms of an element gives the sort that its note names. Unless the quantity names an element, that atom can be of another element from one member to the next, as the one that binds comes first. Outside metals each face has its own zero, its vacuum level, so a change of binding energy between faces includes that of their potentials, and spectra wouldn't show it as it stands. Members can differ in their site and coverage, and their own records have the known errors."], "members": [{"member": "bare Cu₂O(111)", "note": "1s of C in C8H21N2Si, bonded to 3 H and C, and to Cu of the surface; counted from free SiH2(NHtBu)2's C bonded to 3 H and C; its own record has a doubt; its sort is unchecked against measurements", "r²SCAN": -0.1, "HSE06": 0.07, "PBEsol": -0.18}, {"member": "bare monoclinic HfO₂(-111)", "note": "1s of C in C4H12NSi, bonded to 3 H and C; counted from free SiH2(NHtBu)2's C bonded to 3 H and C; its sort is unchecked against measurements", "r²SCAN": 0.27, "HSE06": 0.3, "PBEsol": 0.21}], "agreement": {"margin": 0.1, "all methods": {"on_each_member's_sign": {"agree": 1, "disagree": 0, "too_close_to_tell": 1}, "on_each_pair's_order": {"agree": 1, "disagree": 0}}, "HSE06 against r²SCAN": {"on_each_member's_sign": {"agree": 1, "disagree": 0, "too_close_to_tell": 1}, "on_each_pair's_order": {"agree": 1, "disagree": 0}, "mean_difference": 0.1, "mean_absolute_difference_as_percent_of_the_mean_size": 54.1, "mean_absolute_difference_in_changes_between_members_as_percent_of_their_mean_size": 37.8}, "PBEsol against r²SCAN": {"on_each_member's_sign": {"agree": 1, "disagree": 0, "too_close_to_tell": 1}, "on_each_pair's_order": {"agree": 1, "disagree": 0}, "mean_difference": -0.07, "mean_absolute_difference_as_percent_of_the_mean_size": 37.8, "mean_absolute_difference_in_changes_between_members_as_percent_of_their_mean_size": 5.4}}}, {"quantity": "shift from free SiH2(NHtBu)2's C bonded to N and 3 C, in eV", "methods_and_checks": ["Plane-wave PAW DFT in VASP 6.6.1, as the difference of total energies with and without a core hole, corrected on a surface for the hole's periodic images. Each functional takes the same structure, which r²SCAN+rVV10 in our DFT code relaxed, mostly from a learned potential's proposal. Each element's binding energies are tied to one measured line, so the functionals' agreement on their size shows little, and it's their changes between members that test them. The runs have a frozen core, and on our test molecules r²SCAN's 2p shifts of Al, Si, P and S were on average 6 to 7% larger than all-electron PySCF's, by up to 0.6 eV, and some metals' were off by as large a share or more. A small shift whose initial- and final-state parts nearly cancel can be off by a larger one. A member with unlike atoms of an element gives the sort that its note names. Unless the quantity names an element, that atom can be of another element from one member to the next, as the one that binds comes first. Outside metals each face has its own zero, its vacuum level, so a change of binding energy between faces includes that of their potentials, and spectra wouldn't show it as it stands. Members can differ in their site and coverage, and their own records have the known errors."], "members": [{"member": "bare Cu₂O(111)", "note": "1s of C in C8H21N2Si, bonded to N and 3 C; counted from free SiH2(NHtBu)2's C bonded to N and 3 C; its own record has a doubt; its sort is unchecked against measurements", "r²SCAN": 0.2, "HSE06": 0.27, "PBEsol": 0.1}, {"member": "bare monoclinic HfO₂(-111)", "note": "1s of C in C4H10N, bonded to N and 3 C; counted from free SiH2(NHtBu)2's C bonded to N and 3 C; its sort is unchecked against measurements", "r²SCAN": -0.52, "HSE06": -0.52, "PBEsol": -0.52}], "agreement": {"margin": 0.1, "all methods": {"on_each_member's_sign": {"agree": 1, "disagree": 0, "too_close_to_tell": 1}, "on_each_pair's_order": {"agree": 1, "disagree": 0}}, "HSE06 against r²SCAN": {"on_each_member's_sign": {"agree": 2, "disagree": 0}, "on_each_pair's_order": {"agree": 1, "disagree": 0}, "mean_difference": 0.035, "mean_absolute_difference_as_percent_of_the_mean_size": 9.7, "mean_absolute_difference_in_changes_between_members_as_percent_of_their_mean_size": 9.7}, "PBEsol against r²SCAN": {"on_each_member's_sign": {"agree": 1, "disagree": 0, "too_close_to_tell": 1}, "on_each_pair's_order": {"agree": 1, "disagree": 0}, "mean_difference": -0.05, "mean_absolute_difference_as_percent_of_the_mean_size": 13.9, "mean_absolute_difference_in_changes_between_members_as_percent_of_their_mean_size": 13.9}}}, {"quantity": "shift from the substrate's own line, of a surface atom that the species has changed, in eV", "methods_and_checks": ["Plane-wave PAW DFT in VASP 6.6.1, as the difference of total energies with and without a core hole, corrected on a surface for the hole's periodic images. Each functional takes the same structure, which r²SCAN+rVV10 in our DFT code relaxed, mostly from a learned potential's proposal. Each element's binding energies are tied to one measured line, so the functionals' agreement on their size shows little, and it's their changes between members that test them. The runs have a frozen core, and on our test molecules r²SCAN's 2p shifts of Al, Si, P and S were on average 6 to 7% larger than all-electron PySCF's, by up to 0.6 eV, and some metals' were off by as large a share or more. A small shift whose initial- and final-state parts nearly cancel can be off by a larger one. A member with unlike atoms of an element gives the sort that its note names. Unless the quantity names an element, that atom can be of another element from one member to the next, as the one that binds comes first. Outside metals each face has its own zero, its vacuum level, so a change of binding energy between faces includes that of their potentials, and spectra wouldn't show it as it stands. Members can differ in their site and coverage, and their own records have the known errors."], "members": [{"member": "bare Cu₂O(111)", "note": "2p3/2 of surface Cu bonded to O, and to N of the species; its own record has a doubt; its sort is unchecked against measurements", "r²SCAN": 0.27, "HSE06": 0.33, "PBEsol": 0.23}, {"member": "bare monoclinic HfO₂(-111)", "note": "4f7/2 of surface Hf bonded to 6 O, and to N of the species; the mean of 1 at -0.44 and 1 at 0.27 in r²SCAN; its sort is unchecked against measurements", "r²SCAN": -0.09, "HSE06": -0.07, "PBEsol": -0.09}], "agreement": {"margin": 0.1, "all methods": {"on_each_member's_sign": {"agree": 1, "disagree": 0, "too_close_to_tell": 1}, "on_each_pair's_order": {"agree": 1, "disagree": 0}}, "HSE06 against r²SCAN": {"on_each_member's_sign": {"agree": 1, "disagree": 0, "too_close_to_tell": 1}, "on_each_pair's_order": {"agree": 1, "disagree": 0}, "mean_difference": 0.04, "mean_absolute_difference_as_percent_of_the_mean_size": 22.2, "mean_absolute_difference_in_changes_between_members_as_percent_of_their_mean_size": 11.1}, "PBEsol against r²SCAN": {"on_each_member's_sign": {"agree": 1, "disagree": 0, "too_close_to_tell": 1}, "on_each_pair's_order": {"agree": 1, "disagree": 0}, "mean_difference": -0.02, "mean_absolute_difference_as_percent_of_the_mean_size": 11.1, "mean_absolute_difference_in_changes_between_members_as_percent_of_their_mean_size": 11.1}}}]}